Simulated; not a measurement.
{"formula": "LiMgScF6", "space_group": "P4_2nm", "property": "electric field gradients and quadrupole couplings", "method": {"name": "r²SCAN", "program": "dft", "known_error": "In our tests on 74 crystals, 83 quadrupole couplings of various elements lay typically 10% from the measured ones, and within 25% four times in five, though small ones can be far off."}, "notes": ["The gradients are for atoms at rest. Vzz is the tensor's principal value of largest size. A coupling is the size of eQVzz/h, for the isotope's tabulated quadrupole moment Q (Stone, IAEA, INDC(NDS)-0833, 2021). A site's number counts its element's sites in the structure's order.", "The remaining notes are on the crystal's structure and ground state.", "The gap of a halide in r²SCAN is typically 25 to 35% too narrow, by our tests."], "caution": "Some of these results are doubtful; see the notes after them.", "values": {"sites": {"Li": {"Vzz_1e21_V_per_m2": -0.052, "asymmetry": 0.34, "isotope": "7Li", "quadrupole_coupling_size_MHz": 0.051, "highest_NQR_line_MHz": 0.026}, "Mg": {"Vzz_1e21_V_per_m2": 0.6, "asymmetry": 0.35, "isotope": "25Mg", "quadrupole_coupling_size_MHz": 2.89, "highest_NQR_line_MHz": 0.848}, "Sc": {"Vzz_1e21_V_per_m2": 2.17, "asymmetry": 0.76, "Vzz_axis": "at right angles to c", "isotope": "45Sc", "quadrupole_coupling_size_MHz": 11.6, "highest_NQR_line_MHz": 2.33}, "F1": {"Vzz_1e21_V_per_m2": -3.9, "asymmetry": 0.23}, "F2": {"Vzz_1e21_V_per_m2": 3.49, "asymmetry": 0.99}, "F3": {"Vzz_1e21_V_per_m2": -3.88, "asymmetry": 0.93}}}, "structure": {"cell": {"a": 4.704, "c": 9.235}, "sites": [["Li", "2a", 0, 0, 0], ["Mg", "2a", 0, 0, 0.3302], ["Sc", "2a", 0, 0, 0.6659], ["F", "4c", 0.1941, 0.1941, 0.4964], ["F", "4c", 0.1966, 0.1966, 0.1693], ["F", "4c", 0.2022, 0.2022, 0.8284]], "relaxed_in": "r²SCAN", "starting_structure": "a calculated one from the Alexandria database"}, "ground_state": {"method": "r²SCAN", "program": "dft", "energy_above_hull_meV_per_atom": 7, "magnetic_order": "none"}, "notes_on_the_results": {"notes": ["Where the asymmetry is near 1, Vzz's sign and axis say little."]}, "run_times": {"this_property": ["r²SCAN single point with electric field gradients (18 atoms, 192 k-points): 11 s on 4 vCPUs (AMD EPYC)."]}}